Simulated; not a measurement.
{"formula": "La4RuBi2", "space_group": "I4/mmm", "property": "orbital make-up of the electronic states", "method": {"name": "r²SCAN+rVV10, with Löwdin's projections of the states", "program": "our DFT code", "known_error": "In our tests on 61 crystals, our DFT code and VASP agreed within 0.05 eV on a centre and 1 point on a share nine times in ten, but another choice of orbitals often changes a share by 10 to 60% of itself, and typically moves a centre by 0.1 eV, or by 0.3 for an early metal's d and 0.7 for a metal's p."}, "notes": ["Our DFT code projects the states on free atoms' orbitals, made orthogonal by Löwdin's method, and our own script averages over energy, so counts and shares are approximate.", "A shell's centre is the mean energy of the middle 80% of its filled states, over all its element's atoms, and its marks are the means around their 10% and 90% points. Its count includes its share of the bonds, so a formally empty shell has one too.", "Energies are from the Fermi level, and states are counted down to −12 eV, or −17 for La 5d, Bi 6s and Bi 6p. A shell may have gaps between its marks, so its centre is a mean and needn't be a level. Weight in a distant band can pull a mark far out, and the centre too.", "Densities of states are of both spins, and are converged to about 5%, except beside narrow peaks and in dips. Those at the Fermi level are averaged over about 0.1 eV, so beside a steep edge they take in its tail.", "The rest of the states lies in shells that aren't named, such as most elements' outer s, or in no orbital, as between the atoms. Most metals' empty p shells aren't projected on, so their neighbours' counts and shares take in part of that weight.", "The d shell of La is wide enough to take in part of the neighbours' states, so its weight in the filled states and at the Fermi level can be too high.", "The f shell of La is empty in the free atom, so its count is mixed in from other states, and its weight in the filled states and at the Fermi level depends much on the projection.", "These states are calculated without spin–orbit coupling, which would split Bi 6p."], "values": {"filled_shells": {"La 5d": {"electrons_per_atom": 2.1, "centre_eV": -2.21, "lower_mark_eV": null, "upper_mark_eV": -0.2}, "La 4f": {"electrons_per_atom": 0.2, "centre_eV": -1.89, "lower_mark_eV": -3.3, "upper_mark_eV": -0.2}, "Ru 4d": {"electrons_per_atom": 7.2, "centre_eV": -2.87, "lower_mark_eV": -3.7, "upper_mark_eV": -1.7}, "Bi 6s": {"electrons_per_atom": 1.6, "centre_eV": -10.87, "lower_mark_eV": -11.0, "upper_mark_eV": -10.8}, "Bi 6p": {"electrons_per_atom": 3.8, "centre_eV": -2.4, "lower_mark_eV": -3.4, "upper_mark_eV": -1.7}}, "states_at_the_fermi_level_per_eV_per_atom": 0.71, "mean_states_per_eV_per_atom_in_ranges_from_the_fermi_level": {"−1.5 to 0 eV": 0.37, "−0.3 to 0 eV": 0.69, "0 to 0.3 eV": 0.9, "0 to 1.5 eV": 2.69}, "shares_at_the_fermi_level_percent": {"La 5d": 71, "La 4f": 8, "Ru 4d": 6, "Bi 6p": 3, "the rest": 11}, "states_at_the_fermi_level_per_eV_per_atom_of_its_element": {"La 5d": 0.89, "La 4f": 0.11, "Ru 4d": 0.28, "Bi 6s": 0.008, "Bi 6p": 0.079}}, "structure": {"cell": {"a": 5.169, "c": 17.611}, "sites": [["La", "4c", 0, 0.5, 0], ["La", "4e", 0, 0, 0.1719], ["Ru", "2a", 0, 0, 0], ["Bi", "4e", 0, 0, 0.3596]], "relaxed_in": "r²SCAN+rVV10", "starting_structure": "a calculated one from the Alexandria database"}, "ground_state": {"method": "r²SCAN+rVV10", "program": "our DFT code", "energy_above_hull_meV_per_atom": 99, "magnetic_order": "none"}, "notes_on_the_results": {"notes": ["Part of La 5d lies far down, among the s bands, which pull its lower mark down to −4.9 eV, so that isn't given as a value.", "Within 1.5 eV of the Fermi level the density of states, per eV and atom and averaged over about 0.1 eV, is highest (9.66) at +1.40 eV. Within 1.5 eV of the Fermi level it is lowest (0.14) at −1.15 eV."]}, "run_times": {"this_property": ["Our DFT code, r²SCAN+rVV10 single point with density of states (7 atoms, 7×7×7 k-mesh, 13×13×13 k-mesh for the density of states): 38 s on 16 vCPUs (Intel Xeon)."]}}